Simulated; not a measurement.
{"formula": "Ba2Mn2Sb2O", "space_group": "P6_3/mmc", "property": "Mössbauer parameters", "of": {"nucleus": "121Sb"}, "method": {"name": "r²SCAN+rVV10", "program": "dft", "known_error": "In our tests its isomer shifts missed 16 measured ones by 0.5 mm/s on average, and its quadrupole couplings missed 83 measured ones of various elements, three of them Sb's, by 10% in the median."}, "notes": ["The parameters are for atoms at rest. Velocities are for the γ ray of 37.13 keV. The coupling is eQVzz, for the ground level's tabulated quadrupole moment Q of −543 mb (Stone, IAEA, INDC(NDS)-0833, 2021).", "The hyperfine field rests on the calculated magnetic order, leaves out its orbital and dipolar parts, and isn't given as a value. At Sb in Pd₂MnSb it was 15% too large (Phys. Rev. C 13, OSTI 7362589).", "The isomer shift is against InSb, from the density at the nucleus by a straight line that is fitted to the measured shifts of 16 sites. In our tests that line put InSb itself at +0.47 mm/s, and not at zero. How well it ranks similar crystals hasn't been tested.", "Spin–orbit coupling is left out, which can move the gradients at and beside Sb. In our tests it moved some heavy elements' by next to nothing, and Bi's in Bi₂Se₃ by over half.", "The gradients are those of the magnetic state, whose order, uneven filling of the orbitals or slight distortion can give a site a gradient or an asymmetry that the structure's symmetry forbids.", "The remaining notes are on the crystal's structure and ground state.", "A non-collinear magnetic order, of which none was calculated, may be lower.", "Without a U, the gap in r²SCAN+rVV10 of a compound with moments on an open d shell can be several times too narrow.", "r²SCAN+rVV10 can choose the wrong magnetic order, or give one to a crystal that really has none."], "caution": "The crystal's structure or ground state is in some doubt; see the notes after the results.", "structure": {"cell": {"a": 4.703, "c": 19.81}, "sites": [["Ba", "2a", 0, 0, 0], ["Ba", "2b", 0, 0, 0.25], ["Mn", "4f", "1/3", "2/3", 0.1506], ["Sb", "4f", "1/3", "2/3", 0.6147], ["O", "2c", "1/3", "2/3", 0.25]], "relaxed_in": "r²SCAN+rVV10", "starting_structure": "a measured one from the Crystallography Open Database"}, "values": {"sites": {"Sb": {"isomer_shift_mm_per_s": 1.65, "quadrupole_coupling_mm_per_s": 3.82, "Vzz_1e21_V_per_m2": -8.72, "asymmetry": 0.01, "Vzz_axis": "along c", "contact_hyperfine_field_T": null}}}, "ground_state": {"method": "r²SCAN+rVV10", "program": "dft", "energy_above_hull_meV_per_atom": 0, "magnetic_order": "antiferromagnetic"}, "notes_on_the_results": {"notes": ["At Sb the calculation gives a contact hyperfine field of size 2.3 T.", "By Löwdin's projections, Sb's valence shell holds 1.57 s and 4.19 p electrons, of which the p orbital along the axis of Vzz holds 1.42 electrons, and the two across it 1.38 each on average. These counts move charge from anions to cations, so they compare only between sites with like neighbours, and to about 0.03 electron. In our tests an imbalance of under 0.2 electron followed the gradient poorly. In a few test crystals an s electron was worth about −19 mm/s of shift, and a p electron +1.", "The remaining notes are on the crystal's structure and ground state.", "In its magnetic order, a distortion strains the crystal by up to 0.4% and shifts atoms by up to 0.02 Å, which is averaged out in the structure that is given."]}, "run_times": {"this_property": ["r²SCAN+rVV10 single point with electric field gradients (28 atoms, 48 k-points, spin-polarised): 59 s on 16 vCPUs (AMD EPYC).", "r²SCAN+rVV10 single point (28 atoms, 48 k-points, spin-polarised): 51 s on 16 vCPUs (AMD EPYC).", "Together these used 29 vCPU-minutes."]}}